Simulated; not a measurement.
{"formula": "Na2CdSn", "space_group": "P6_3/mmc", "property": "Mössbauer parameters", "of": {"nucleus": "119Sn"}, "method": {"name": "r²SCAN", "program": "dft", "known_error": "In our tests its isomer shifts missed 27 measured ones by 0.12 mm/s on average, and its splittings were typically a quarter off, and too large for tin(II)."}, "notes": ["The parameters are for atoms at rest. Velocities are for the γ ray of 23.87 keV. The splitting has the sign of eQVzz, for the excited level's tabulated quadrupole moment Q of −132 mb (Stone, IAEA, INDC(NDS)-0833, 2021).", "The isomer shift is against CaSnO₃ or SnO₂, from the density at the nucleus by a straight line that is fitted to the measured shifts of 27 sites. How well it ranks similar crystals hasn't been tested.", "Spin–orbit coupling is left out, which can move the gradients at and beside Sn. In our tests it moved some heavy elements' by next to nothing, and Bi's in Bi₂Se₃ by over half."], "caution": "The crystal's structure or ground state is in some doubt; see the notes after the results.", "structure": {"cell": {"a": 4.997, "c": 10.067}, "sites": [["Na", "4f", "1/3", "2/3", 0.5828], ["Cd", "2b", 0, 0, 0.25], ["Sn", "2c", "1/3", "2/3", 0.25]], "relaxed_in": "r²SCAN", "starting_structure": "a measured one from the Crystallography Open Database"}, "values": {"sites": {"Sn": {"isomer_shift_mm_per_s": 1.88, "quadrupole_splitting_mm_per_s": 0.3, "Vzz_1e21_V_per_m2": -3.67, "asymmetry": 0, "Vzz_axis": "along c"}}}, "ground_state": {"method": "r²SCAN", "program": "dft", "energy_above_hull_meV_per_atom": 0, "magnetic_order": "none"}, "notes_on_the_results": {"notes": ["By Löwdin's projections, Sn's valence shell holds 1.67 s and 4.14 p electrons, of which the p orbital along the axis of Vzz holds 1.44 electrons, and the two across it 1.35 each on average. These counts move charge from anions to cations, so they compare only between sites with like neighbours, and to about 0.03 electron. In our tests an imbalance of under 0.2 electron followed the gradient poorly. In a few test crystals an s electron was worth about +3.6 mm/s of shift, and a p electron −0.4.", "The remaining notes are on the crystal's structure and ground state.", "Only estimates put some other structures of this formula higher, so one may still be lower. They rest partly on a stored DFT result in the DFT code's r²SCAN+rVV10, shifted by a fit to the scale of the DFT code's r²SCAN, and partly on a structure that a learned potential relaxed, and DFT didn't.", "The ground state's bands, in r²SCAN, touch or overlap only slightly, and that functional can close a real gap."]}, "run_times": {"this_property": ["r²SCAN single point with electric field gradients (8 atoms, 2,312 k-points): 11 s on 16 vCPUs (AMD EPYC).", "r²SCAN single point with electric field gradients (8 atoms, 1,183 k-points): 15 s on 4 vCPUs (AMD EPYC).", "r²SCAN single point (8 atoms, 500 k-points): 13 s on 4 vCPUs (AMD EPYC).", "Together these used 4.8 vCPU-minutes."]}}